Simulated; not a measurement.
{"title": "The residual resistivity of TiSi2 (C49) with O between the sites, 12.1 for each 100 of all its sites", "composition, at.%": {"Ti": 29.7, "Si": 59.5, "O": 10.8}, "the perfect crystal": "TiSi2 (C49), Cmcm (63)", "series": ["The residual resistivity of TiSi2 (C49) with O between the sites", "The residual resistivity of TiSi2 (C49) with defects, about 12 for each 100 of all the crystal's sites", "The residual resistivity of conductors with O between the sites, about 12 for each 100 of all the crystal's sites"], "method": "The Kubo–Greenwood formula, summed by our own script on the levels and velocities of plane-wave PAW DFT in VASP 6.6.1, in r²SCAN, PBEsol and LDA, all on structures that PBEsol relaxed at 520 eV on 2×2×2 k-points. Each method has one self-consistent run on each cell, on 8 other inequivalent k-points, at 400 eV, with a Gaussian smearing of 0.1 eV and the PBE PAW datasets O, Si and Ti_pv. The runs have no spin, and no moments were tried. A periodic cell conducts perfectly by itself, so each one's conductivity, as a mean over directions, was summed with an added scattering rate η of 0.1 to 0.5 eV (a Lorentzian's half width), and fitted to 1/(ρ + aη) + cη. The result is the cells' mean ρ, and the extrapolation is our own. The atoms are at rest, so it leaves out phonons, as well as grain boundaries, surfaces, spin–orbit coupling and localisation beyond the cell.", "structures found by": "Three supercells of different shapes each had 66 Ti and 132 Si sites. In each, 24 O atoms were put at random, but at least 2.45 Å apart, on images of one place. That is the lowest form that we know for a lone one in r²SCAN, as the learned potential PET-MAD then relaxed it. Each cell was shaken and relaxed on PET-MAD, and PBEsol then relaxed its atoms and its cell. The disorder is frozen in, and wasn't annealed. We didn't calculate whether the crystal would hold so much, or would hold it in this form, so a real film may instead have other defects, clusters or a second phase.", "our tests": "We compared about 680 of our results with about 3 defects for each 100 sites, in PBEsol, with the dilute limit by another method and program, which they needn't match exactly. In hosts with ample carriers, about 530 defects with no spin gave a median of 0.99 times that limit, with four fifths between 0.78 and 1.22 times, and all between 0.3 and 2.5. Another 70 weak scatterers, whose limit is under 5 µΩ·cm, gave 0.8 to 2.3 times, and 34 that were run with spin 0.2 to 1.9. In semimetals and other hosts with few carriers, 46 gave 0.1 to 3.3 times. That leaves out the cases that we call unresolved and ten whose guests lay in another place, and no larger amount was compared. The functionals share these errors, so their spread is no bound on them.", "lab check": "This method narrowly passed its lab check on crystals. r²SCAN (or PBEsol, for three with moments) was off by a factor of 1.32 on average, where our limit for passing is 1.35, against the measured residual resistivities of 21 crystals with 2 to 26% of vacancies or solutes. It gave 0.6 to 1.3 times the measured value, but 3.5 times for one nitride whose perfect crystal is unstable. It put in the right order all ten pairs that differ only in amount, and whose measured values differ by over 20%. None had interstitials or exchanged atoms, and none was of NiAl, TiN, Ru, Mo, Rh or Ir.", "results": {"r²SCAN": {"the residual resistivity, in µΩ·cm": 210, "the same from each cell alone, µΩ·cm": [194, 233, 203], "the same from η of 0.2 to 0.6 eV, µΩ·cm": 215, "the same for the perfect crystal, which should give zero, µΩ·cm": 7.4, "states at the Fermi level, per eV and atom": 0.33, "the perfect crystal's states there": 0.24}, "PBEsol": {"the residual resistivity, in µΩ·cm": 202, "the same from each cell alone, µΩ·cm": [188, 226, 193], "the same from η of 0.2 to 0.6 eV, µΩ·cm": 207, "the same for the perfect crystal, which should give zero, µΩ·cm": 8.7, "states at the Fermi level, per eV and atom": 0.37, "the perfect crystal's states there": 0.26}, "LDA": {"the residual resistivity, in µΩ·cm": 204, "the same from each cell alone, µΩ·cm": [189, 228, 195], "the same from η of 0.2 to 0.6 eV, µΩ·cm": 209, "the same for the perfect crystal, which should give zero, µΩ·cm": 9.2, "states at the Fermi level, per eV and atom": 0.37, "the perfect crystal's states there": 0.26}}, "the methods' range, as % of their mean": 4, "the resistivity over the number of defects for each 100 of all the sites, µΩ·cm": {"r²SCAN": 17, "PBEsol": 17, "LDA": 17}, "each element's rough share of the states at the Fermi level within the atoms' spheres, in r²SCAN, %": {"Ti": 79, "Si": 18, "O": 3}, "cells with as many guests that began elsewhere (each has its own random arrangements)": {"begun at the place that a learned potential chose": {"r²SCAN": {"their mean energy over these cells', eV for each guest": -0.05, "the residual resistivity, in µΩ·cm": 171}, "PBEsol": {"their mean energy over these cells', eV for each guest": -0.06, "the residual resistivity, in µΩ·cm": 165}, "LDA": {"their mean energy over these cells', eV for each guest": -0.06, "the residual resistivity, in µΩ·cm": 167}}}, "the relaxed cells, in PBEsol": {"density, g/cm³": 4.01, "the perfect crystal's density, g/cm³": 4.13, "swelling over the perfect crystal with as many sites, % by volume (unsure by 0.5 points or more)": 8.8, "a guest's mean number of host atoms within 1.25 times its distance from the second nearest": {"Si": 2.0, "Ti": 1.7}, "the largest principal strain of any cell against the perfect crystal, at equal volumes, % (unsure by up to 2 points)": 2.9, "rms move of the atoms from their sites, Å": 0.23, "shortest and typical distance from an atom of the first element to the nearest of the second, Å": {"O–O": [2.43, 3.32], "O–Ti": [1.99, 2.11], "O–Si": [1.67, 1.73], "Ti–Ti": [3.03, 3.27], "Ti–Si": [2.42, 2.53], "Si–Si": [2.29, 2.4]}}, "the first cell": {"vectors, Å": [[1.757, -6.894, -11.156], [14.309, 0.065, 3.719], [-0.047, -13.699, 7.375]], "atoms, Å": [["O", 10.31, -11.82, 0.89], ["O", 7.67, -1.82, -0.93], ["O", 4.78, -8.78, 2.66], ["O", 15.61, -8.84, -4.55], ["O", 4.09, -11.71, 4.58], ["O", 14.8, -11.62, 0.61], ["O", 2.02, -18.61, -2.85], ["O", 13.05, -8.8, -4.62], ["O", 10.22, -15.63, 2.74], ["O", 2.08, -4.82, -2.93], ["O", 2.12, -4.86, 0.9], ["O", 14.39, -11.48, 8.2], ["O", 1.24, -9.49, -4.23], ["O", 7.62, -11.83, -6.55], ["O", 5.63, -8.8, -4.63], ["O", 14.58, -11.57, 4.55], ["O", 10.22, -15.75, -1.0], ["O", 8.29, -18.84, -2.73], ["O", 12.86, -8.89, 2.84], ["O", 6.66, -11.63, 4.64], ["O", 12.7, -4.85, -2.82], ["O", 5.8, -4.8, -2.83], ["O", 7.73, -15.52, -4.68], ["O", 2.36, -8.6, 2.74], ["Si", 3.47, -7.5, -8.4], ["Si", 3.44, -19.71, -2.85], ["Si", 3.52, -17.08, -0.83], ["Si", 1.84, -3.16, 1.02], ["Si", 3.53, -7.45, -4.62], ["Si", 3.46, -6.0, -6.5], ["Si", 3.58, -17.03, 2.67], ["Si", 3.63, -10.24, -6.59], ["Si", 3.55, -7.56, -0.94], ["Si", 3.48, -6.01, -2.78], ["Si", 3.65, -3.3, -0.93], ["Si", 3.59, -10.34, -2.78], ["Si", 3.63, -7.46, 2.69], ["Si", 3.5, -6.03, 0.9], ["Si", 5.41, -10.23, -8.35], ["Si", 3.44, -10.37, 0.64], ["Si", 5.34, -14.45, -4.57], ["Si", 5.3, -13.03, -6.52], ["Si", 5.4, -10.5, -4.85], ["Si", 3.7, -10.04, 5.01], ["Si", 5.32, -14.53, -0.93], ["Si", 5.33, -12.89, -2.75], ["Si", 5.33, -10.33, -1.04], ["Si", 5.3, -17.16, -2.66], ["Si", 5.32, -14.4, 2.72], ["Si", 5.3, -12.9, 0.81], ["Si", 5.26, -10.42, 2.27], ["Si", 5.32, -17.07, 0.95], ["Si", 5.3, -14.24, 6.44], ["Si", 5.38, -12.86, 4.54], ["Si", 5.31, -10.24, 6.76], ["Si", 5.49, -3.12, -2.61], ["Si", 7.1, -7.62, -8.34], ["Si", 6.84, -19.75, -2.76], ["Si", 7.03, -17.11, -0.82], ["Si", 5.36, -3.34, 0.91], ["Si", 7.06, -7.64, -4.6], ["Si", 7.05, -6.08, -6.42], ["Si", 7.15, -17.04, 2.67], ["Si", 7.19, -10.14, -6.6], ["Si", 7.18, -7.6, -0.98], ["Si", 7.1, -6.03, -2.82], ["Si", 7.21, -3.49, -0.77], ["Si", 7.14, -10.32, -2.76], ["Si", 7.16, -7.46, 2.78], ["Si", 7.15, -6.02, 0.87], ["Si", 7.18, -3.32, 2.73], ["Si", 7.19, -10.26, 0.78], ["Si", 9.05, -14.42, -4.73], ["Si", 7.24, -6.0, 4.66], ["Si", 8.91, -10.23, -4.59], ["Si", 6.99, -9.98, 4.13], ["Si", 8.92, -14.49, -0.94], ["Si", 8.89, -13.0, -2.82], ["Si", 8.9, -10.25, -1.08], ["Si", 8.89, -17.17, -2.83], ["Si", 8.9, -14.43, 2.66], ["Si", 8.91, -12.92, 0.86], ["Si", 8.93, -10.24, 2.8], ["Si", 8.8, -17.26, 0.9], ["Si", 9.02, -14.5, 6.53], ["Si", 8.95, -13.08, 4.64], ["Si", 8.91, -10.24, 6.49], ["Si", 8.88, -3.54, -2.78], ["Si", 10.65, -7.74, -8.32], ["Si", 8.97, -12.99, 8.36], ["Si", 10.58, -17.45, -1.03], ["Si", 8.97, -3.45, 1.01], ["Si", 10.65, -7.62, -4.65], ["Si", 10.68, -6.09, -6.52], ["Si", 10.61, -17.32, 2.72], ["Si", 10.64, -10.27, -6.51], ["Si", 10.58, -7.63, -0.92], ["Si", 10.62, -6.16, -2.77], ["Si", 10.68, -3.38, -0.88], ["Si", 10.71, -10.26, -2.87], ["Si", 10.66, -7.52, 2.76], ["Si", 10.62, -6.0, 0.93], ["Si", 10.67, -3.41, 2.78], ["Si", 10.58, -10.1, 0.89], ["Si", 10.7, -7.64, 6.45], ["Si", 10.69, -6.01, 4.62], ["Si", 12.53, -10.45, -4.85], ["Si", 10.7, -10.26, 4.68], ["Si", 12.54, -14.52, -1.07], ["Si", 12.44, -12.93, -2.92], ["Si", 12.41, -10.32, -1.04], ["Si", 12.45, -17.15, -2.82], ["Si", 12.54, -14.42, 2.73], ["Si", 12.45, -13.05, 0.8], ["Si", 12.49, -10.53, 2.43], ["Si", 12.45, -17.11, 0.87], ["Si", 12.46, -14.59, 6.48], ["Si", 12.41, -13.01, 4.65], ["Si", 12.39, -10.23, 6.48], ["Si", 12.49, -16.85, 4.62], ["Si", 12.5, -0.89, 2.75], ["Si", 12.37, -13.03, 8.32], ["Si", 14.21, -17.06, -0.95], ["Si", 12.47, -3.4, 0.94], ["Si", 14.34, -7.61, -4.56], ["Si", 14.25, -6.31, -6.51], ["Si", 14.25, -17.02, 2.69], ["Si", 12.49, -3.5, 4.44], ["Si", 14.11, -7.42, -0.99], ["Si", 14.09, -6.02, -2.87], ["Si", 14.29, -3.31, -0.88], ["Si", 14.12, -10.48, -2.76], ["Si", 14.23, -7.77, 2.75], ["Si", 14.14, -6.17, 0.98], ["Si", 14.28, -3.38, 2.71], ["Si", 14.39, -9.96, 0.8], ["Si", 14.27, -7.48, 6.46], ["Si", 14.18, -6.14, 4.51], ["Si", 15.96, -10.49, -4.91], ["Si", 14.42, -9.97, 5.22], ["Si", 1.76, -14.53, -4.62], ["Si", 1.72, -13.02, -6.54], ["Si", 1.79, -10.75, -5.25], ["Si", 0.05, -9.94, 4.95], ["Si", 1.74, -14.46, -0.99], ["Si", 1.82, -12.88, -2.88], ["Si", 1.74, -10.18, -1.07], ["Si", 1.79, -16.9, -2.65], ["Si", 1.73, -14.55, 2.63], ["Si", 1.67, -12.87, 0.84], ["Si", 2.01, -10.3, 2.94], ["Si", 1.72, -17.1, 0.95], ["Si", 1.75, -14.46, 6.47], ["Si", 1.79, -13.09, 4.52], ["Si", 3.61, -17.04, -4.56], ["Si", 1.84, -3.15, -2.61], ["Ti", 1.75, -5.36, 2.96], ["Ti", 3.58, -15.14, -2.72], ["Ti", 3.6, -12.34, -4.66], ["Ti", 3.55, -15.08, 0.87], ["Ti", 3.51, -12.35, -1.0], ["Ti", 3.57, -15.11, 4.53], ["Ti", 3.49, -12.32, 2.53], ["Ti", 3.59, -1.39, 0.94], ["Ti", 3.44, -12.28, 6.59], ["Ti", 5.24, -8.19, -6.67], ["Ti", 5.21, -19.14, -0.86], ["Ti", 5.34, -8.23, -2.62], ["Ti", 5.25, -5.45, -4.77], ["Ti", 5.38, -8.26, 0.7], ["Ti", 5.29, -5.45, -0.84], ["Ti", 5.38, -8.07, 4.57], ["Ti", 5.34, -5.39, 2.57], ["Ti", 7.11, -15.17, -2.62], ["Ti", 7.11, -12.31, -4.5], ["Ti", 7.1, -15.09, 0.89], ["Ti", 7.13, -12.28, -0.97], ["Ti", 7.15, -15.05, 4.4], ["Ti", 7.09, -12.24, 2.57], ["Ti", 7.14, -1.35, 1.08], ["Ti", 7.22, -12.33, 6.5], ["Ti", 8.87, -8.28, -6.45], ["Ti", 8.79, -19.25, -0.76], ["Ti", 8.89, -8.27, -2.83], ["Ti", 8.91, -5.44, -4.61], ["Ti", 8.89, -8.25, 0.93], ["Ti", 8.89, -5.4, -0.92], ["Ti", 8.98, -8.26, 4.61], ["Ti", 8.91, -5.4, 2.79], ["Ti", 10.74, -15.06, -2.93], ["Ti", 10.71, -12.23, -4.68], ["Ti", 10.77, -15.05, 0.84], ["Ti", 10.69, -12.35, -1.17], ["Ti", 10.7, -15.12, 4.74], ["Ti", 10.68, -12.27, 2.99], ["Ti", 10.71, -1.43, 1.0], ["Ti", 10.73, -12.26, 6.49], ["Ti", 12.46, -8.29, -6.64], ["Ti", 12.51, -19.13, -0.96], ["Ti", 12.39, -8.2, -2.68], ["Ti", 12.48, -5.45, -4.87], ["Ti", 12.4, -8.3, 0.73], ["Ti", 12.4, -5.42, -0.77], ["Ti", 12.45, -8.16, 4.79], ["Ti", 12.43, -5.43, 2.72], ["Ti", 14.25, -15.13, -2.87], ["Ti", 14.22, -12.31, -4.74], ["Ti", 14.29, -15.08, 0.87], ["Ti", 14.19, -12.5, -1.16], ["Ti", 14.29, -15.07, 4.55], ["Ti", 14.25, -12.32, 2.58], ["Ti", 14.26, -15.08, 8.27], ["Ti", 14.15, -12.45, 6.47], ["Ti", 14.29, -1.43, 4.47], ["Ti", 14.22, -12.36, 10.04], ["Ti", 1.71, -8.28, -6.24], ["Ti", 1.65, -5.45, -8.18], ["Ti", 1.87, -8.17, -2.74], ["Ti", 1.58, -5.5, -4.83], ["Ti", 1.76, -8.21, 0.72], ["Ti", 1.65, -5.51, -1.01], ["Ti", 1.82, -8.17, 4.81]]}, "run_times": ["relaxations with the learned potential PET-MAD, and not DFT, 5 runs (73 to 222 atoms): 13 to 142 s each on 4 vCPUs (AMD EPYC, Intel Xeon).", "PBEsol relaxation, in VASP, 8 runs (198 to 222 atoms): 1,099 to 9,882 s each on 32 vCPUs (AMD EPYC).", "r²SCAN single point with optical matrix elements, in VASP, 6 runs (198 to 222 atoms): 2,067 to 4,397 s each on 32 vCPUs (AMD EPYC, Intel Xeon).", "PBEsol single point with optical matrix elements, in VASP, 6 runs (198 to 222 atoms): 908 to 3,040 s each on 32 vCPUs (AMD EPYC, Intel Xeon).", "LDA single point with optical matrix elements, in VASP, 6 runs (198 to 222 atoms): 1,005 to 3,353 s each on 32 vCPUs (AMD EPYC)."]}